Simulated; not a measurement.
{"formula": "BaSrAg2Te2F2", "space_group": "P4mm", "property": "relaxed structure and formation energy", "method": {"name": "r²SCAN", "program": "dft", "known_error": "On compounds other than oxides and halides in our tests, it missed measured formation enthalpies by 0.06 eV per atom and volumes by 1.6% on average. Its competing phases and elements may have used any of our builds. Put on one zero, their energies agreed within 0.13 meV per atom in nine of ten, but about one magnetic run in fifty ended in another state."}, "notes": ["A learned potential took the relaxation's first steps, and DFT finished it. No distortion of lower symmetry was looked for, except any that an order of spins or orbitals brings, so the crystal may be unstable against one.", "The values with spin–orbit coupling rest on a further run, with no atom moved. All the others leave it out.", "The hull is built from a list of measured and predicted phases of these elements, in the same method. Most of those were relaxed by a learned potential and then loosely by DFT, which in a few left the potential's cell as it was.", "In our tests the cohesive energies of 22 transition metals missed by 0.4 eV per atom on average, and a compound carries its elements' errors in proportion.", "A label such as Te1 counts that element's sites, in the structure's order.", "Our list of phases has no other structure of this formula, so none was compared.", "r²SCAN puts Cu's and Ag's filled d levels too high, so such a compound's gap is typically 0.6 to 1.1 eV too narrow, and can close.", "With spin–orbit coupling a gap in r²SCAN is usually too narrow, so it needn't be nearer the real one than the gap without."], "structure": {"cell": {"a": 4.439, "c": 9.715}, "sites": [["Ag", "2c", 0.5, 0, 0], ["Ba", "1a", 0, 0, 0.3634], ["Sr", "1b", 0.5, 0.5, 0.6436], ["Te", "1a", 0, 0, 0.8091], ["Te", "1b", 0.5, 0.5, 0.1925], ["F", "2c", 0.5, 0, 0.5159]], "relaxed_in": "r²SCAN", "before_relaxation": {"source": "a calculated one from the Open Quantum Materials Database", "space_group": "P4mm", "cell": {"a": 4.462, "c": 9.561}, "sites": [["Ag", "2c", 0.5, 0, 0], ["Ba", "1a", 0, 0, 0.3584], ["Sr", "1b", 0.5, 0.5, 0.6452], ["Te", "1a", 0, 0, 0.8087], ["Te", "1b", 0.5, 0.5, 0.1939], ["F", "2c", 0.5, 0, 0.5163]]}}, "values": {"formation_energy_eV_per_atom": -2.169, "energy_above_hull_meV_per_atom": 7, "cohesive_energy_eV_per_atom": 4.15, "band_gap_eV": 1.92, "gap_is_direct": true, "least_direct_gap_eV": 1.92, "density_g_per_cm3": 6.37, "volume_Å3_per_atom": 23.93, "magnetic_order": "none", "formation_energy_with_spin_orbit_eV_per_atom": -2.164, "band_gap_with_spin_orbit_eV": 1.72, "least_direct_gap_with_spin_orbit_eV": 1.72, "dimensions_of_bonding": 3, "is_polar": true, "nearest_neighbours_Å": {"Sr–F": 2.54, "Ba–F": 2.67, "Ag–Te": 2.89}, "neighbours": {"Ag": "4 Te (2 at 2.89 and 2 at 2.90 Å) and 4 Ag at 3.14 Å [AgTe₄ tetrahedron, angles 100 to 114°]", "Ba": "4 F at 2.67 Å and 4 Te at 3.55 Å [BaF₄Te₄ square antiprism; 1 more Te at 4.33 Å]", "Sr": "4 F at 2.54 Å and 4 Te at 3.53 Å", "Te1": "4 Ag at 2.89 Å and 4 Sr at 3.53 Å", "Te2": "4 Ag at 2.90 Å and 4 Ba at 3.55 Å", "F": "2 Sr at 2.54 Å and 2 Ba at 2.67 Å"}, "lowest_mixture_of_other_formulas": [{"formula": "BaAgTeF", "space_group": "P4/nmm", "share_of_atoms": 0.5, "formation_energy_eV_per_atom": -2.196, "structure_is_from": "the Materials Project"}, {"formula": "SrAgTeF", "space_group": "P4/nmm", "share_of_atoms": 0.5, "formation_energy_eV_per_atom": -2.155, "structure_is_from": "the Materials Project"}], "energy_above_that_mixture_meV_per_atom": 7}, "notes_on_the_results": {"notes": ["Through its 4 Te, Ag shares edges with 4 Ag, 2 Ba and 2 Sr, and corners with 4 Ag (Ag–Te–Ag 100°), 4 Ba and 4 Sr. Through its 4 Te and 4 F, Ba shares faces with 4 Ba, edges with 4 Ag and 4 Sr, and corners with 8 Ag and 4 Ba. Through its 4 Te and 4 F, Sr shares faces with 4 Sr, edges with 4 Ag and 4 Ba, and corners with 8 Ag and 4 Sr.", "The formation energy is relative to fcc Ag, bcc Ba, fcc Sr (ferromagnetic in r²SCAN, unlike the real metal; the moments lower that metal by about 8 meV per Sr atom), trigonal Te and F₂ molecules.", "No moments survive from a start with parallel spins.", "The band gap is direct, at Γ."]}, "run_times": {"relaxation_and_ground_state": ["The learned potential PET-MAD, first guess at the structure, which DFT may not use (8 atoms): 12 s on 4 vCPUs (Intel Xeon).", "r²SCAN single point, 3 runs (8 atoms): from 7 s (32 k-points) to 14 s (75 k-points, spin-polarised) on 4 vCPUs (AMD EPYC), summing to 33 s.", "r²SCAN relaxation (8 atoms, 75 k-points, 5 steps): 16 s on 4 vCPUs (AMD EPYC).", "r²SCAN single point with band energies, 2 runs (8 atoms, 75 k-points): 9 s (bands at 3 k-points) and 21 s (bands at 58 k-points) on 4 vCPUs (AMD EPYC).", "r²SCAN+SOC single point with band energies (8 atoms, 32 k-points, bands at 9 k-points): 19 s on 4 vCPUs (AMD EPYC).", "r²SCAN+SOC single point with band energies (8 atoms, 32 k-points, with a search for the band edges over many further k-points): 9 s on 16 vCPUs (AMD EPYC).", "Together these used 9.7 vCPU-minutes."]}}